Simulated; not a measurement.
{"property": "binding energies and charge levels of a defect pair", "host": "zinc-blende GaAs", "formula": "GaAs", "space_group": "F-43m", "defect": "As on a site of Ga next to Se on a site of As", "symbol": "As_Ga–Se_As", "method": "The defects' values and the gaps are calculated by DFT, and not measured. The main ones are the hybrid HSE06's, with r²SCAN's beside them where those were obtained. The program is the DFT code, a plane-wave PAW code, at 420 eV, with one mean-value k-point in each supercell. In every functional the cell is held at r²SCAN's lattice, and the host's sites and the distances between them are r²SCAN's. At each charge r²SCAN relaxed many starts in the small cell (sites, bonds made or broken, spins and random moves), and the best of those in the main cell. HSE06 then relaxed the best few at the charges that might be stable, with further starts where a carrier might settle on one atom. In the main cell the lowest states' energies add r²SCAN's change from that k-point to a 2×2×2 mesh. Charged cells have Kumagai and Oba's correction (Phys. Rev. B 89, 195205), by our own code, with the static permittivity. Band edges are the perfect crystal's in the same functional, a hybrid's from a coarse mesh plus r²SCAN's change to a fine one, and they aren't shifted to the measured gap. As a check of the size, r²SCAN's lowest structures were relaxed again in the large cell. There is no spin–orbit coupling, dispersion term or vibrational energy. Each run's spin is collinear and fixed. Open shells with no net spin were tried only on dangling bonds in a covalent crystal, or where some moments had turned over by themselves. Holes on separate anions were mostly tried only with parallel spins, so their net spin is undecided.", "known_error": "Against 60 measured levels of pairs, most of them in Si and none a deep one in an oxide, this method's HSE06 missed by 0.09 eV on average and by at most 0.42, so close levels or spins may be in the wrong order, and 14 of the 60 came out metastable or at or beyond a band's edge. Against 18 measured binding energies HSE06 missed by 0.21 eV on average and by at most 0.74, nearly always binding too strongly. Other functionals' values weren't checked against measurements. Levels in wide-gap oxides and nitrides are probably less sure, since they move with the share of exact exchange. The large cell moved about 95% of r²SCAN's levels and bindings by 0.09 eV or less, though it tends to move a layered host's further. Searching 61 defects again, with three times the random moves, found a lower state in HSE06 for 5 of them, by 0.2 to 0.5 eV, and at 7 of 183 stable charges.", "definitions": "The two parts are nearest neighbours of their kinds of site, and an interstitial lies beside its partner or on an atom beside it. A binding energy is the separate parts' energy less the pair's, so it's positive where they attract. At a fixed charge the parts share it in the cheapest way that their counted states allow, which may leave a hole (h⁺) or an electron (e⁻) to the crystal. At a given Fermi level each has its own stable charge, and electrons come and go at that level. A neutral defect is the lowest of its neutral state and its charged ones with their carriers given to the crystal, at the band's edge or self-trapped. Each charge has the lowest sites, shape and spin that were found for it, so a level may join states on unlike sites. Levels are thermodynamic. Stable charges, structures and unlabelled values are HSE06's. A level at or just beyond an edge is of a localised state, and may lie inside the real gap, above all where HSE06's is too narrow. Another functional's values are for the same charges, from its own valence band, and may lie outside its own gap. They're left out where no such state was obtained in it, or its lowest isn't counted. A state isn't counted if a carrier has over 30% of its weight spread on the far half of the atoms, so shallow, hydrogen-like levels are missing, and such a donor or acceptor shows as charged across the gap. Nor is one in which the host breaks down at an extreme charge, by joining its anions with more holes than the parts bring or by further atoms leaving their sites, though most that have a milder charge's shape do count, as do most pairs with v_O at +2. Such states weren't searched in full. A state's energy is its cell's less the perfect cell's, with its electrons exchanged at the valence band's top and no reservoir for its atoms. Its nearest atoms are in Å from its middle. An atom's moment is the spin in its share of the cell, which can be a neighbour's dangling bond's. A small v is a vacancy.", "notes_with_values_in_HSE06_unless_they_name_another_method": [], "band_gap_eV": {"HSE06": 1.35, "r2SCAN": 0.96}, "binding_energies": {"at_fixed_charge": [{"reaction": "As_Ga(0) + Se_As(+1) → As_Ga–Se_As(+1)", "binding_eV": {"HSE06": 0.63, "r2SCAN": 0.54, "r2SCAN_in_the_large_cell": 0.56}}], "by_fermi_level_in_HSE06": [{"fermi_level": "the valence band's top", "reaction": "As_Ga(+2) + Se_As(+1) + 2 e⁻ → As_Ga–Se_As(+1)", "binding_eV": {"HSE06": -0.71}}, {"fermi_level": "mid-gap", "reaction": "As_Ga(+1) + Se_As(+1) + e⁻ → As_Ga–Se_As(+1)", "binding_eV": {"HSE06": 0.45}}, {"fermi_level": "the conduction band's bottom", "reaction": "As_Ga(0) + Se_As(+1) → As_Ga–Se_As(+1)", "binding_eV": {"HSE06": 0.63}}], "between_neutral_defects_in_HSE06": {"binding_eV": {"HSE06": 0.63}, "with_their_carriers_in_the_crystal": ["As_Ga–Se_As(+1)", "Se_As(+1)"]}}, "stable_charges_in_HSE06": [1], "charge_transition_levels": [], "levels_at_or_just_beyond_an_edge_in_HSE06": [{"transition": "(+1/-1)", "above_valence_band_eV": {"HSE06": 1.41, "r2SCAN": 1.19, "r2SCAN_in_the_large_cell": 1.19}, "below_conduction_band_in_HSE06_eV": -0.06}], "parts_alone": {"As_Ga": {"stable_charges_in_HSE06": [2, 1, 0], "charge_transition_levels": [{"transition": "(+2/+1)", "above_valence_band_eV": {"HSE06": 0.49, "r2SCAN": 0.2, "r2SCAN_in_the_large_cell": 0.22}, "below_conduction_band_in_HSE06_eV": 0.86}, {"transition": "(+1/0)", "above_valence_band_eV": {"HSE06": 0.85, "r2SCAN": 0.6, "r2SCAN_in_the_large_cell": 0.61}, "below_conduction_band_in_HSE06_eV": 0.49}]}, "Se_As": {"stable_charges_in_HSE06": [1], "charge_transition_levels": []}}, "states": [{"method": "HSE06, with r²SCAN's change to the finer mesh in its energy", "charge": 3, "stable_for_fermi_levels_eV": null, "net_spin_μB": 0, "structure": "One As lies on a 4-fold site of Ga, with 3 As at 2.46 to 2.47 Å and 1 Se at 2.50 Å. One Se lies on a 4-fold site of As, with 1 As at 2.50 Å and 3 Ga at 2.65 to 2.66 Å. Those two atoms are 2.50 Å apart.", "energy_eV": {"HSE06": -1685.453}, "of_which_Kumagai_Oba_correction_eV": 0.815}, {"method": "HSE06, with r²SCAN's change to the finer mesh in its energy", "charge": 2, "stable_for_fermi_levels_eV": null, "net_spin_μB": 1, "structure": "One As lies on a 4-fold site of Ga, with 3 As at 2.46 Å and 1 Se at 2.83 Å. One Se lies on a 4-fold site of As, with 3 Ga at 2.52 Å and 1 As at 2.83 Å. Those two atoms are 2.83 Å apart. Its largest moments, in μB, are 0.28 on Se and 0.24 on As.", "energy_eV": {"HSE06": -1685.794}, "of_which_Kumagai_Oba_correction_eV": 0.37}, {"method": "HSE06, with r²SCAN's change to the finer mesh in its energy", "charge": 1, "stable_for_fermi_levels_eV": [0.0, 1.35], "net_spin_μB": 0, "structure": "One Se lies 0.55 Å from a 4-fold site of As, with 3 Ga at 2.45 Å and 1 As at 3.03 Å. One As lies on a 4-fold site of Ga, with 3 As at 2.47 to 2.48 Å and 1 Se at 3.03 Å. Those two atoms are 3.03 Å apart.", "energy_eV": {"HSE06": -1685.899}, "of_which_Kumagai_Oba_correction_eV": 0.099, "nearest_atoms": ["Se 0.87 0.89 0.87", "As -0.87 -0.89 -0.87", "Ga 2.10 2.11 -0.85", "Ga -0.86 2.11 2.10", "Ga 2.10 -0.85 2.10", "As 0.47 -2.35 -2.35", "As -2.35 -2.35 0.47", "As -2.34 0.47 -2.34"], "next_state_found": {"method": "HSE06, with r²SCAN's change to the finer mesh in its energy", "higher_by_eV": {"HSE06": 0.14}, "net_spin_μB": 0, "structure": "One As lies between the sites, with 3 As at 2.45 Å and 3 Ga at 3.09 Å. One Se lies on a 4-fold site of As, with 3 Ga at 2.48 Å. A 4-fold site of Ga is empty, 1.36 Å from the As and 2.40 Å from the Se. Those two atoms are 3.77 Å apart."}}, {"method": "HSE06, with r²SCAN's change to the finer mesh in its energy", "charge": 0, "stable_for_fermi_levels_eV": null, "net_spin_μB": 1, "structure": "One As lies between the sites, with 3 As at 2.50 Å and 3 Ga at 3.22 Å. One Se lies on a 4-fold site of As, with 3 Ga at 2.48 Å. A 4-fold site of Ga is empty, 1.10 Å from the As and 2.42 Å from the Se. Those two atoms are 3.52 Å apart. Its largest moments, in μB, are 0.33 on As, 0.12 on As, 0.12 on As and 0.12 on As.", "energy_eV": {"HSE06": -1684.426}, "of_which_Kumagai_Oba_correction_eV": 0}, {"method": "HSE06, with r²SCAN's change to the finer mesh in its energy", "charge": -1, "stable_for_fermi_levels_eV": null, "net_spin_μB": 0, "structure": "One Se lies 0.99 Å from a 4-fold site of As, with 3 Ga at 2.43 to 2.51 Å and 1 As at 3.11 Å. One As lies 0.73 Å from a 4-fold site of Ga, with 3 As at 2.46 to 3.06 Å, 1 Ga at 2.53 Å and 1 Se at 3.11 Å. Those two atoms are 3.11 Å apart.", "energy_eV": {"HSE06": -1683.078}, "of_which_Kumagai_Oba_correction_eV": 0.072}], "search": {"charges_tried": [-3, -2, -1, 0, 1, 2, 3, 4, 5], "r2SCAN_relaxations_in_the_small_cell": 377, "r2SCAN_relaxations_in_the_main_cell": 45, "HSE06_relaxations": 16}, "host_crystal": {"lattice": "relaxed in r²SCAN", "primitive_cell_Å": ["2.8335 -2.8335 0.0000", "-2.8335 0.0000 -2.8333", "2.8335 2.8335 0.0000"], "atoms_Å": ["Ga 0.0000 0.0000 0.0000", "As 1.4167 -1.4167 -1.4167"], "static_permittivity_in_r2SCAN_xx_yy_zz": [13.6, 13.6, 13.6], "supercells": {"small": {"atoms": 64, "nearest_image_Å": 11.3}, "main": {"atoms": 216, "nearest_image_Å": 17.0, "matrix": [[3, 6, 3], [3, 0, 3], [3, 0, -3]], "k_point": [0.23, -0.23, -0.25]}, "large": {"atoms": 440, "nearest_image_Å": 23.7}}}, "run_times": ["search of many r²SCAN relaxations, four at a time, in the small cell, 13 runs (64 atoms): 675 to 2,508 s each on 16 vCPUs (AMD EPYC, Intel Xeon).", "r²SCAN relaxation, in the main cell: 72 s on 32 vCPUs (AMD EPYC).", "r²SCAN relaxation, in the main cell, 46 runs: 7 to 28 s each on one H100.", "HSE06 band edges, in the primitive cell (2 atoms): 15 s on 32 vCPUs (AMD EPYC).", "r²SCAN band edges, in the primitive cell, 2 runs (2 atoms): 6 to 25 s each on 32 vCPUs (AMD EPYC).", "HSE06 relaxation, in the main cell, 17 runs: 16 to 60 s each on one H100.", "r²SCAN single point, in the main cell on 2×2×2 k-points: 273 s on 32 vCPUs (AMD EPYC).", "r²SCAN single point, in the main cell on 2×2×2 k-points, 28 runs: 11 to 22 s each on one H100.", "r²SCAN single point, in the main cell, 10 runs: 5 to 8 s each on one H100.", "r²SCAN relaxation, in the large cell, 6 runs: 14 to 38 s each on one H100."]}